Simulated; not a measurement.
{"material": "amorphous SiO₂/largely crystalline HfO₂ with an oxide layer of 50% Be and 50% V", "family": "dipole layers between amorphous silica and largely crystalline hafnia", "design": {"dopant": "V", "codopant": "Be", "share": 50}, "added_cations_1e14_per_cm2": {"Be": 3.63, "V": 3.63}, "method": "Learned potentials made this structure. NEP89 quenched the two films, and PET-MAD relaxed them, and then, with every mass set to 25 u, melted the middle of the stack at 5000 K, held it at 3200 K for 4.5 ps, cooled it to 1400 K in 9 ps and then to 100 K, and relaxed it. r²SCAN at 500 eV (PAW, Γ point, dipole correction) then relaxed it for up to 12 steps, towards 0.12 eV/Å. Atoms tagged 0 stayed where the potentials put them, and those tagged 2 moved as one body. The undoped stacks' and crystalline oxides' values were calculated beforehand in the DFT code, with the same PAW files. A threshold shift is the vacuum step of a blank, which is the same stack with a layer of HfO₂, less this stack's.", "check_against_measurements": "This method missed its check: for six elements, differences between mean shifts were 0.32 V off, where 0.25 was allowed and predicting no change gives 0.44. That supports a large change's direction, and not its size. The other quantities are unchecked. No measured shift was compared for Be. No measured shift was compared for V.", "limits": "There is no silicon channel, gate metal or fixed charge, and the layer was put at the interface by hand. The potentials have no explicit long-range electrostatics. PET-MAD's energies favour large dipoles more than r²SCAN's do, so it probably exaggerates differences between layers. The slab's free faces can set its gap. The melt's height is fixed by an assumed volume for each oxide, which the added thickness mostly repeats.", "note": "This is one small glass. Its step scatters from glass to glass by 0.6 to 1.2 V, depending on the layer, so only the mean of many is a prediction. A state's shares are as the DFT code divides it among the atoms, and another division would give other shares.", "zero_of_the_shifts": "The blank only adds HfO₂ to HfO₂, which should shift nothing, yet its vacuum step lies 0.26 ± 0.05 V from that of the stack with no layer, for an unknown cause. So the zero of these shifts is unsure by about that much, and those from the blank were mostly more negative than the measured ones.", "threshold_shift_of_all_cells_V": {"mean": 0.004, "standard_error": 0.084, "cells": 123, "mean_from_the_stack_with_no_layer": 0.261}, "r2SCAN": {"vacuum_step_hafnia_less_silica_eV": -0.722, "slab_gap_eV": 2.214, "highest_filled_state_shares": {"O": 0.91, "Si": 0.0, "Hf": 0.05, "Be": 0.0, "V": 0.04}, "lowest_empty_state_shares": {"O": 0.24, "Si": 0.01, "Hf": 0.02, "Be": 0.0, "V": 0.73}, "threshold_shift_V": -0.254, "largest_force_left_eV_per_angstrom": 0.065, "dopants": {"Be": {"effective_coordination_number": 3.02, "oxygen_bond_angstrom": 1.575, "share_of_its_oxygens_on_Si": 0.36, "share_of_its_oxygens_on_Hf": 0.36}, "V": {"effective_coordination_number": 3.85, "oxygen_bond_angstrom": 1.728, "share_of_its_oxygens_on_Si": 0.06, "share_of_its_oxygens_on_Hf": 0.76}}, "Si_O_Si_bridges": 46, "oxygens_on_one_Si": 4, "O_O_bonds": 0}, "structure_from_the_learned_potentials": {"cell_angstrom": [10.5, 10.5, 29.0], "elements": "O O O O O O Si O Si Si Si O O O O O Si Si Si O O O O O O Si Si Si O O O Si O O O O Si O O O O Si O O O O Si Si O O Si Si O O Si O O O O O Si Si Si Si O O O Si O O O Si O O Hf O O Hf O Hf O O O Hf O Hf O O O O Hf O Hf Hf Hf Hf O O O O O O Hf O O O Hf O Hf O O O O Hf O O Hf Hf O O O Hf O O Hf O Hf O O O Hf Hf O O O Hf Hf O O O O Hf O O O Be O O O O V Be O O O O V V O Be V Be O O O O", "tags": "1011100110110100010100100110001000010111100100001000111100111110010101012111221222212211122121112112112221111211222212122112211221112212211122211111111111111111111111", "positions_angstrom": [[7.876, 0.216, 10.292], [5.072, 6.774, 6.615], [3.67, 7.137, 10.357], [7.781, 4.043, 11.848], [0.105, 8.233, 11.928], [7.881, 7.636, 6.278], [1.552, 8.604, 6.62], [6.06, 7.149, 11.147], [2.91, 5.883, 9.673], [4.148, 9.952, 6.453], [8.406, 0.218, 11.878], [2.965, 4.531, 10.523], [2.979, 3.093, 6.522], [4.121, 0.665, 13.181], [3.766, 5.393, 8.345], [9.77, 1.144, 8.71], [4.413, 2.364, 6.754], [4.541, 7.083, 11.713], [8.202, 1.289, 9.114], [3.145, 3.022, 12.451], [1.189, 4.68, 8.104], [5.832, 3.13, 6.446], [2.023, 9.87, 12.441], [2.469, 7.542, 7.485], [9.342, 5.638, 5.557], [9.002, 7.854, 12.008], [3.406, 9.619, 13.231], [9.357, 4.074, 6.004], [6.7, 7.83, 8.47], [0.802, 9.751, 7.484], [1.383, 6.492, 9.759], [0.252, 5.694, 8.965], [4.373, 0.968, 5.906], [9.897, 6.681, 7.965], [2.63, 5.498, 6.022], [7.212, 5.382, 9.599], [3.447, 0.871, 8.907], [8.026, 2.759, 9.758], [0.845, 9.82, 10.018], [5.587, 2.41, 11.688], [8.477, 7.473, 10.525], [7.42, 2.819, 6.726], [1.883, 1.278, 8.724], [0.107, 1.806, 16.325], [0.444, 3.66, 5.916], [4.423, 2.023, 8.342], [1.805, 4.212, 6.647], [0.62, 0.262, 8.723], [8.162, 9.189, 12.464], [3.784, 10.035, 8.046], [9.432, 7.019, 6.425], [6.34, 7.835, 6.892], [4.289, 8.45, 12.558], [9.737, 4.862, 9.961], [7.058, 6.98, 9.862], [1.45, 5.268, 12.55], [8.34, 2.939, 5.318], [7.462, 1.465, 7.659], [4.1, 5.714, 12.534], [3.699, 0.938, 10.557], [4.107, 1.81, 11.89], [8.227, 4.274, 10.27], [2.856, 4.627, 12.138], [3.541, 6.37, 7.07], [8.438, 3.956, 7.402], [7.754, 1.448, 12.68], [2.795, 9.296, 5.748], [6.885, 2.865, 12.6], [5.598, 9.187, 6.328], [10.039, 0.345, 11.968], [0.24, 7.899, 5.881], [0.672, 9.735, 11.605], [7.837, 3.083, 21.664], [3.658, 3.213, 17.826], [2.488, 6.693, 19.572], [6.506, 6.488, 17.792], [7.836, 10.084, 21.665], [3.998, 1.329, 22.161], [2.405, 1.055, 17.65], [1.333, 6.578, 23.256], [7.881, 1.331, 23.622], [10.365, 6.58, 21.863], [10.364, 3.08, 21.865], [7.68, 3.131, 19.573], [2.628, 4.829, 23.633], [1.333, 3.078, 23.257], [3.939, 2.886, 15.104], [3.673, 1.318, 19.906], [8.516, 1.295, 19.925], [7.88, 4.83, 23.62], [6.588, 3.078, 23.251], [5.313, 4.933, 16.078], [9.25, 4.829, 22.149], [2.337, 3.123, 19.56], [5.025, 4.701, 18.33], [7.816, 9.898, 19.328], [0.187, 1.329, 23.677], [1.24, 5.041, 19.839], [1.185, 9.219, 16.558], [5.441, 1.328, 23.682], [8.391, 8.926, 17.689], [9.094, 3.222, 18.123], [1.334, 10.078, 23.257], [0.186, 4.83, 23.679], [2.587, 6.582, 21.675], [5.935, 10.27, 18.599], [10.307, 4.858, 18.462], [9.006, 4.811, 20.065], [4.653, 1.195, 17.994], [10.363, 10.078, 21.866], [3.204, 9.184, 14.776], [1.085, 1.628, 19.986], [5.111, 10.078, 21.87], [6.587, 6.577, 23.25], [2.628, 1.332, 23.634], [5.44, 8.327, 23.682], [5.04, 8.291, 18.376], [9.251, 1.329, 22.149], [2.3, 0.963, 15.154], [2.586, 3.083, 21.674], [7.838, 6.582, 21.664], [7.762, 6.616, 19.566], [3.794, 4.716, 19.999], [2.628, 8.331, 23.631], [4.0, 8.328, 22.16], [6.544, 8.197, 19.749], [10.239, 8.347, 18.034], [5.44, 4.828, 23.682], [7.88, 8.33, 23.619], [5.213, 7.892, 16.146], [1.938, 10.441, 19.474], [2.172, 2.7, 16.277], [0.186, 8.327, 23.679], [5.111, 3.078, 21.87], [3.91, 6.48, 18.145], [6.588, 10.077, 23.251], [9.251, 8.328, 22.149], [9.198, 6.504, 18.142], [7.354, 6.61, 14.925], [9.119, 8.311, 20.027], [5.112, 6.578, 21.868], [3.998, 4.828, 22.161], [2.586, 10.085, 21.675], [6.524, 4.906, 19.679], [9.286, 6.6, 13.042], [0.586, 6.44, 13.01], [1.752, 4.526, 15.406], [8.305, 0.872, 17.233], [6.055, 2.711, 18.435], [1.025, 6.466, 17.362], [2.609, 10.04, 16.241], [5.225, 3.717, 14.966], [6.372, 3.398, 14.011], [1.185, 3.52, 17.878], [9.716, 5.501, 15.466], [4.591, 0.628, 16.106], [6.132, 6.521, 16.081], [0.859, 5.93, 15.647], [3.868, 8.192, 20.056], [8.731, 6.157, 14.436], [9.723, 1.454, 17.691], [3.967, 1.34, 14.854], [10.469, 10.41, 18.51], [3.469, 9.535, 17.882], [1.304, 8.34, 19.41], [1.093, 7.033, 14.407]]}, "structure_after_r2SCAN": {"cell_angstrom": [10.5, 10.5, 29.0], "elements": "O O O O O O Si O Si Si Si O O O O O Si Si Si O O O O O O Si Si Si O O O Si O O O O Si O O O O Si O O O O Si Si O O Si Si O O Si O O O O O Si Si Si Si O O O Si O O O Si O O Hf O O Hf O Hf O O O Hf O Hf O O O O Hf O Hf Hf Hf Hf O O O O O O Hf O O O Hf O Hf O O O O Hf O O Hf Hf O O O Hf O O Hf O Hf O O O Hf Hf O O O Hf Hf O O O O Hf O O O Be O O O O V Be O O O O V V O Be V Be O O O O", "tags": "1011100110110100010100100110001000010111100100001000111100111110010101012111221222212211122121112112112221111211222212122112211221112212211122211111111111111111111111", "positions_angstrom": [[7.884, 0.206, 10.279], [5.072, 6.774, 6.615], [3.691, 7.137, 10.321], [7.825, 4.05, 11.817], [0.132, 8.23, 11.883], [7.881, 7.636, 6.278], [1.552, 8.604, 6.62], [6.09, 7.094, 11.128], [2.912, 5.886, 9.665], [4.148, 9.952, 6.453], [8.43, 0.201, 11.861], [2.981, 4.529, 10.495], [2.979, 3.093, 6.522], [4.195, 0.667, 13.098], [3.766, 5.393, 8.345], [9.77, 1.144, 8.71], [4.413, 2.364, 6.754], [4.564, 7.078, 11.673], [8.202, 1.289, 9.114], [3.162, 3.017, 12.401], [1.189, 4.68, 8.104], [5.832, 3.13, 6.446], [2.073, 9.877, 12.372], [2.469, 7.542, 7.485], [9.342, 5.638, 5.557], [9.03, 7.846, 11.965], [3.469, 9.631, 13.145], [9.357, 4.074, 6.004], [6.7, 7.83, 8.47], [0.802, 9.751, 7.484], [1.387, 6.495, 9.748], [0.252, 5.694, 8.965], [4.373, 0.968, 5.906], [9.897, 6.681, 7.965], [2.63, 5.498, 6.022], [7.246, 5.375, 9.552], [3.447, 0.871, 8.907], [8.034, 2.761, 9.739], [0.855, 9.807, 9.995], [5.622, 2.45, 11.655], [8.499, 7.482, 10.478], [7.42, 2.819, 6.726], [1.883, 1.278, 8.724], [0.198, 1.838, 16.114], [0.444, 3.66, 5.916], [4.423, 2.023, 8.342], [1.805, 4.212, 6.647], [0.62, 0.262, 8.723], [8.187, 9.172, 12.434], [3.784, 10.035, 8.046], [9.432, 7.019, 6.425], [6.34, 7.835, 6.892], [4.36, 8.484, 12.452], [9.756, 4.853, 9.956], [7.079, 6.967, 9.843], [1.449, 5.258, 12.474], [8.34, 2.939, 5.318], [7.462, 1.465, 7.659], [4.099, 5.727, 12.504], [3.731, 0.94, 10.536], [4.148, 1.83, 11.849], [8.247, 4.273, 10.246], [2.867, 4.621, 12.109], [3.541, 6.37, 7.07], [8.438, 3.956, 7.402], [7.781, 1.443, 12.639], [2.795, 9.296, 5.748], [6.936, 2.87, 12.566], [5.598, 9.187, 6.328], [10.06, 0.336, 11.947], [0.24, 7.899, 5.881], [0.699, 9.734, 11.583], [7.963, 3.129, 21.463], [3.746, 3.253, 17.652], [2.608, 6.739, 19.376], [6.631, 6.55, 17.594], [7.962, 10.13, 21.463], [4.124, 1.375, 21.96], [2.508, 1.085, 17.478], [1.458, 6.624, 23.055], [8.006, 1.377, 23.42], [10.49, 6.626, 21.661], [10.49, 3.126, 21.663], [7.798, 3.181, 19.368], [2.753, 4.875, 23.431], [1.459, 3.124, 23.056], [4.047, 2.889, 14.982], [3.787, 1.353, 19.711], [8.642, 1.353, 19.726], [8.006, 4.877, 23.418], [6.713, 3.124, 23.05], [5.368, 4.976, 15.937], [9.376, 4.875, 21.948], [2.438, 3.17, 19.379], [5.122, 4.735, 18.154], [7.941, 9.958, 19.112], [0.312, 1.375, 23.476], [1.358, 5.087, 19.627], [1.274, 9.263, 16.399], [5.566, 1.374, 23.481], [8.511, 8.978, 17.481], [9.174, 3.286, 17.896], [1.459, 10.124, 23.056], [0.312, 4.876, 23.477], [2.712, 6.628, 21.474], [6.054, 10.312, 18.392], [10.414, 4.897, 18.256], [9.13, 4.852, 19.858], [4.77, 1.25, 17.823], [10.489, 10.124, 21.664], [3.281, 9.17, 14.67], [1.196, 1.671, 19.817], [5.237, 10.125, 21.668], [6.713, 6.624, 23.049], [2.753, 1.378, 23.432], [5.566, 8.374, 23.481], [5.165, 8.35, 18.197], [9.376, 1.375, 21.948], [2.403, 0.984, 14.992], [2.711, 3.129, 21.472], [7.964, 6.628, 21.463], [7.881, 6.665, 19.371], [3.908, 4.761, 19.808], [2.754, 8.377, 23.43], [4.125, 8.374, 21.958], [6.674, 8.249, 19.556], [10.345, 8.391, 17.849], [5.566, 4.874, 23.481], [8.005, 8.376, 23.417], [5.322, 7.96, 15.971], [2.041, 10.482, 19.316], [2.248, 2.722, 16.101], [0.312, 8.373, 23.478], [5.237, 3.124, 21.668], [4.036, 6.524, 17.959], [6.713, 10.123, 23.05], [9.377, 8.374, 21.947], [9.314, 6.551, 17.944], [7.453, 6.592, 14.791], [9.237, 8.368, 19.816], [5.237, 6.624, 21.666], [4.124, 4.874, 21.959], [2.711, 10.131, 21.474], [6.645, 4.956, 19.472], [9.338, 6.568, 12.948], [0.615, 6.466, 12.896], [1.916, 4.575, 15.232], [8.422, 0.914, 17.092], [6.164, 2.755, 18.244], [1.157, 6.493, 17.173], [2.711, 10.071, 16.116], [5.306, 3.739, 14.886], [6.477, 3.415, 13.98], [1.254, 3.5, 17.709], [9.853, 5.467, 15.333], [4.678, 0.612, 15.957], [6.204, 6.562, 15.915], [0.991, 5.958, 15.482], [3.994, 8.231, 19.862], [8.822, 6.09, 14.341], [9.85, 1.509, 17.513], [4.053, 1.35, 14.74], [10.58, 10.46, 18.33], [3.551, 9.552, 17.721], [1.419, 8.376, 19.219], [1.16, 7.095, 14.26]]}, "run_times": ["melt and quench of 2 cells with the learned potential PET-MAD, 64 runs (166 atoms): 1,975 to 5,824 s each on 4 vCPUs (AMD EPYC, Intel Xeon).", "r²SCAN relaxation, 127 runs (166 atoms): 112 to 1,187 s each on 16 vCPUs (AMD EPYC, Intel Xeon).", "HSE06 single point, 4 runs (166 atoms): 580 to 856 s each on 16 vCPUs (AMD EPYC, Intel Xeon)."]}